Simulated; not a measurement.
{"formula": "YPtZn2Al", "space_group": "Imm2", "property": "orbital make-up of the electronic states", "method": {"name": "r²SCAN, with Löwdin's projections of the states", "program": "our DFT code", "known_error": "In our tests on 61 crystals, our DFT code and VASP agreed within 0.05 eV on a centre and 1 point on a share nine times in ten, but another choice of orbitals often changes a share by 10 to 60% of itself, and typically moves a centre by 0.1 eV, or by 0.3 for an early metal's d and 0.7 for a metal's p."}, "notes": ["Our DFT code projects the states on free atoms' orbitals, made orthogonal by Löwdin's method, and our own script averages over energy, so counts and shares are approximate.", "A shell's centre is the mean energy of the middle 80% of its filled states, over all its element's atoms, and its marks are the means around their 10% and 90% points. Its count includes its share of the bonds, so a formally empty shell has one too.", "In our tests against measurement (in arXiv:1505.05245 and arXiv:2007.11150), r²SCAN put the d states of Zn and Cd 1.6 to 3.2 eV too high.", "Energies are from the Fermi level, and states are counted down to −12 eV, or −17 for Y 4d, Zn 3d and Al 3p. A shell may have gaps between its marks, so its centre is a mean and needn't be a level. Weight in a distant band can pull a mark far out, and the centre too.", "Densities of states are of both spins, and are converged to about 5%, except beside narrow peaks and in dips. Those at the Fermi level are averaged over about 0.1 eV, so beside a steep edge they take in its tail.", "The rest of the states lies in shells that aren't named, such as most elements' outer s, or in no orbital, as between the atoms. Most metals' empty p shells aren't projected on, so their neighbours' counts and shares take in part of that weight.", "The d shell of Y is wide enough to take in part of the neighbours' states, so its weight in the filled states and at the Fermi level can be too high.", "These states are calculated without spin–orbit coupling, which would split Pt 5d."], "values": {"filled_shells": {"Y 4d": {"electrons_per_atom": 2.2, "centre_eV": -2.51, "lower_mark_eV": -6.1, "upper_mark_eV": -0.3}, "Pt 5d": {"electrons_per_atom": 9.1, "centre_eV": -3.74, "lower_mark_eV": -5.2, "upper_mark_eV": -2.2}, "Zn 3d": {"electrons_per_atom": 9.9, "centre_eV": -7.54, "lower_mark_eV": -7.9, "upper_mark_eV": -7.0}, "Al 3p": {"electrons_per_atom": 2.8, "centre_eV": -3.42, "lower_mark_eV": -7.4, "upper_mark_eV": -0.5}}, "states_at_the_fermi_level_per_eV_per_atom": 0.48, "mean_states_per_eV_per_atom_in_ranges_from_the_fermi_level": {"−1.5 to 0 eV": 0.44, "−0.3 to 0 eV": 0.46, "0 to 0.3 eV": 0.47, "0 to 1.5 eV": 0.4}, "shares_at_the_fermi_level_percent": {"Y 4d": 34, "Al 3p": 23, "Pt 5d": 11, "Zn 3d": 1, "the rest": 31}, "states_at_the_fermi_level_per_eV_per_atom_of_its_element": {"Y 4d": 0.82, "Pt 5d": 0.26, "Zn 3d": 0.013, "Al 3p": 0.54}}, "structure": {"cell": {"a": 3.841, "b": 4.14, "c": 11.423}, "sites": [["Y", "2a", 0, 0, 0], ["Pt", "2a", 0, 0, 0.3925], ["Zn", "2a", 0, 0, 0.6121], ["Zn", "2b", 0, 0.5, 0.2547], ["Al", "2b", 0, 0.5, 0.7522]], "relaxed_in": "r²SCAN", "starting_structure": "a calculated one from the Alexandria database"}, "ground_state": {"method": "r²SCAN", "program": "our DFT code", "energy_above_hull_meV_per_atom": 83, "magnetic_order": "none"}, "notes_on_the_results": {"notes": ["Within 1.5 eV of the Fermi level the density of states, per eV and atom and averaged over about 0.1 eV, is highest (0.48) at +1.00 eV. Within 1.5 eV of the Fermi level it is lowest (0.21) at +1.40 eV."]}, "run_times": {"this_property": ["Our DFT code, r²SCAN single point with density of states (5 atoms, 10×10×10 k-mesh, 18×18×18 k-mesh for the density of states): 26 s on 16 vCPUs (AMD EPYC)."]}}